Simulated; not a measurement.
{"formula": "LiCo(SeO4)2", "space_group": "C2/m", "property": "band gap", "method": {"name": "HSE06, without phonons or spin–orbit coupling", "program": "dft", "known_error": "In our tests on 44 magnetic insulators of 3d metals, HSE06 missed the measured gap, mostly an edge of absorption, by 0.7 eV on average, and was usually too wide."}, "notes": ["Whether the gap is direct is judged in the zone of the magnetic cell, which is twice as large as the crystal's primitive cell and folds its bands.", "Excitations within a partly filled d shell can absorb light far below this gap.", "The remaining notes are on the crystal's structure and ground state.", "r²SCAN+U can choose the wrong magnetic order, or give one to a crystal that really has none."], "structure": {"cell": {"a": 8.104, "b": 5.437, "c": 6.488, "beta": 91.59}, "sites": [["Li", "2a", 0, 0, 0], ["Co", "2c", 0, 0, 0.5], ["Se", "4i", 0.3486, 0, 0.2614], ["O", "4i", 0.2379, 0, 0.4731], ["O", "4i", 0.2424, 0, 0.0496], ["O", "8j", 0.0284, 0.2536, 0.7269]], "relaxed_in": "r²SCAN+U (U = 2.3 eV on Co)", "starting_structure": "a calculated one, made by putting other elements into a structure from the Materials Project or the Crystallography Open Database and relaxing it with the learned potential PET-OMat"}, "values": {"band_gap_eV": 2.53, "gap_type": "indirect, but nearly direct", "least_direct_gap_eV": 2.54, "sizes_of_the_largest_moments_within_atomic_spheres_μB": {"Co": 3.12, "O": 0.1}}, "ground_state": {"method": "r²SCAN+U", "program": "dft", "energy_above_hull_meV_per_atom": 31, "band_gap_eV": 1.17, "magnetic_order": "antiferromagnetic", "kind_of_order_is_decided_in_this_method": false}, "run_times": {"this_property": ["HSE06 single point with band energies (24 atoms, 30 k-points, bands at 7 k-points, spin-polarised): 34 s on 16 vCPUs (AMD EPYC)."]}}